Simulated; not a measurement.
{"formula": "Al2Se2ICl", "space_group": "Cm", "property": "relaxed structure and formation energy", "method": {"name": "r²SCAN+rVV10", "program": "dft", "known_error": "On crystals of molecules or chains in our tests, it missed measured formation enthalpies by 0.07 eV per atom and volumes by 3% on average. Its competing phases and elements may have used any of our builds. Put on one zero, their energies agreed within 0.13 meV per atom in nine of ten, but about one magnetic run in fifty ended in another state."}, "notes": ["A learned potential took the relaxation's first steps, and DFT finished it. No distortion of lower symmetry was looked for, except any that an order of spins or orbitals brings, so the crystal may be unstable against one.", "The values with spin–orbit coupling rest on a further run, with no atom moved. All the others leave it out.", "The hull is built from a list of measured and predicted phases of these elements, in the same method. Most of those were relaxed by a learned potential and then loosely by DFT, which in a few left the potential's cell as it was.", "A label such as Al1 counts that element's sites, in the structure's order.", "The formation energy is relative to fcc Al, trigonal Se, solid I₂ and Cl₂ molecules.", "Our list of phases has no other structure of this formula, so none was compared.", "The gap in r²SCAN+rVV10 is typically 20 to 30% too narrow, by our tests."], "structure": {"cell": {"a": 14.69, "b": 3.853, "c": 7.045, "beta": 116.89}, "sites": [["Al", "2a", 0, 0, 0], ["Al", "2a", 0.3549, 0, 0.0969], ["Se", "2a", 0.5404, 0, 0.2363], ["Se", "2a", 0.8127, 0, 0.8603], ["I", "2a", 0.2943, 0, 0.3716], ["Cl", "2a", 0.0582, 0, 0.7768]], "relaxed_in": "r²SCAN+rVV10", "before_relaxation": {"source": "a calculated one from the Open Quantum Materials Database", "space_group": "Cm", "cell": {"a": 15.276, "b": 3.883, "c": 7.352, "beta": 112.39}, "sites": [["Al", "2a", 0, 0, 0], ["Al", "2a", 0.3573, 0, 0.0932], ["Se", "2a", 0.5323, 0, 0.2224], ["Se", "2a", 0.8248, 0, 0.8701], ["I", "2a", 0.2842, 0, 0.3435], ["Cl", "2a", 0.0617, 0, 0.7879]]}}, "values": {"formation_energy_eV_per_atom": -1.117, "energy_above_hull_meV_per_atom": 26, "cohesive_energy_eV_per_atom": 3.73, "band_gap_eV": 2.38, "gap_is_direct": true, "least_direct_gap_eV": 2.38, "density_g_per_cm3": 3.49, "volume_Å3_per_atom": 29.64, "magnetic_order": "none", "formation_energy_with_spin_orbit_eV_per_atom": -1.111, "band_gap_with_spin_orbit_eV": 2.28, "least_direct_gap_with_spin_orbit_eV": 2.28, "dimensions_of_bonding": 1, "is_polar": true, "nearest_neighbours_Å": {"Al–Cl": 2.1, "Al–Se": 2.44, "Al–I": 2.47}, "neighbours": {"Al1": "1 Cl at 2.10 Å and 3 Se (2 at 2.44 and 1 at 2.47 Å) [AlClSe₃ tetrahedron, angles 99 to 117°]", "Al2": "3 Se at 2.44 Å and 1 I at 2.47 Å [AlSe₃I tetrahedron, angles 100 to 118°]", "Se1": "3 Al at 2.44 Å", "Se2": "3 Al (2 at 2.44 and 1 at 2.47 Å)", "I": "1 Al at 2.47 Å", "Cl": "1 Al at 2.10 Å"}, "shortest_distances_of_other_pairs_Å": {"Al–Al": 3.17}, "lowest_mixture_of_other_formulas": [{"formula": "AlSeI", "space_group": "I4_1/a", "share_of_atoms": 0.5, "formation_energy_eV_per_atom": -0.908, "structure_is_by_analogy": true}, {"formula": "Al2Se3", "space_group": "Pnma", "share_of_atoms": 0.278, "formation_energy_eV_per_atom": -0.996, "structure_is_by_analogy": true}, {"formula": "AlCl3", "space_group": "C2/m", "share_of_atoms": 0.222, "formation_energy_eV_per_atom": -1.856, "structure_is_from": "the Materials Project"}], "energy_above_that_mixture_meV_per_atom": 26}, "notes_on_the_results": {"notes": ["Through its 3 Se and 1 Cl, Al1 shares edges with 2 Al, and corners with 2 Al (Al–Se–Al 104°). Through its 3 Se and 1 I, Al2 shares edges with 2 Al, and corners with 2 Al (Al–Se–Al 104°).", "The strongest bonds, judged by their lengths, form chains, and the shortest contact between those is Se–I at 3.85 Å.", "The Al₂Se₃ in the mixture lies 5 meV per atom below a measured form, which is in space group Cc (COD 2310488).", "No moments survive from a start with parallel spins.", "The band gap is direct, at Γ. The conduction bands are as low at a point near k = (0.43, 0, 0.02), to within 0.01 eV. Here k is in the reciprocal axes of the conventional cell."]}, "run_times": {"relaxation_and_ground_state": ["The learned potential PET-MAD, first guess at the structure, which DFT may not use (6 atoms): 10 s on 4 vCPUs (AMD EPYC).", "r²SCAN+rVV10 single point, 2 runs (6 atoms): 13 s (45 k-points) and 16 s (48 k-points, spin-polarised) on 4 vCPUs (Intel Xeon).", "r²SCAN+rVV10 relaxation (6 atoms, 48 k-points, 9 steps): 33 s on 4 vCPUs (Intel Xeon).", "r²SCAN+rVV10 relaxation (6 atoms, 240 k-points, 5 steps): 22 s on 16 vCPUs (Intel Xeon).", "r²SCAN+rVV10 single point with band energies, 2 runs (6 atoms, 48 k-points): 11 s (bands at 16 k-points) and 32 s (bands at 104 k-points) on 4 vCPUs (Intel Xeon).", "r²SCAN+rVV10+SOC single point with band energies (6 atoms, 45 k-points, bands at 10 k-points): 12 s on 16 vCPUs (Intel Xeon).", "Together these used 17 vCPU-minutes."]}}